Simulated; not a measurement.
{"material": "amorphous SiO₂/largely crystalline HfO₂ with an oxide layer of 75% Mg and 25% La", "family": "dipole layers between amorphous silica and largely crystalline hafnia", "design": {"dopant": "La", "codopant": "Mg", "share": 75}, "added_cations_1e14_per_cm2": {"La": 1.81, "Mg": 5.44}, "method": "Learned potentials made this structure. NEP89 quenched the two films, and PET-MAD relaxed them, and then, with every mass set to 25 u, melted the middle of the stack at 5000 K, held it at 3200 K for 4.5 ps, cooled it to 1400 K in 9 ps and then to 100 K, and relaxed it. r²SCAN at 500 eV (PAW, Γ point, dipole correction) then relaxed it for up to 12 steps, towards 0.12 eV/Å. Atoms tagged 0 stayed where the potentials put them, and those tagged 2 moved as one body. The undoped stacks' and crystalline oxides' values were calculated beforehand in the DFT code, with the same PAW files. A threshold shift is the vacuum step of a blank, which is the same stack with a layer of HfO₂, less this stack's.", "check_against_measurements": "This method missed its check: for six elements, differences between mean shifts were 0.32 V off, where 0.25 was allowed and predicting no change gives 0.44. That supports a large change's direction, and not its size. The other quantities are unchecked.", "limits": "There is no silicon channel, gate metal or fixed charge, and the layer was put at the interface by hand. The potentials have no explicit long-range electrostatics. PET-MAD's energies favour large dipoles more than r²SCAN's do, so it probably exaggerates differences between layers. The slab's free faces can set its gap. The melt's height is fixed by an assumed volume for each oxide, which the added thickness mostly repeats.", "note": "This is one small glass. Its step scatters from glass to glass by 0.6 to 1.2 V, depending on the layer, so only the mean of many is a prediction. A state's shares are as the DFT code divides it among the atoms, and another division would give other shares.", "zero_of_the_shifts": "The blank only adds HfO₂ to HfO₂, which should shift nothing, yet its vacuum step lies 0.26 ± 0.05 V from that of the stack with no layer, for an unknown cause. So the zero of these shifts is unsure by about that much, and those from the blank were mostly more negative than the measured ones.", "threshold_shift_of_all_cells_V": {"mean": -0.414, "standard_error": 0.083, "cells": 127, "mean_from_the_stack_with_no_layer": -0.152}, "r2SCAN": {"vacuum_step_hafnia_less_silica_eV": 0.437, "slab_gap_eV": 3.632, "highest_filled_state_shares": {"Si": 0.0, "O": 0.96, "Hf": 0.04, "Mg": 0.0, "La": 0.0}, "lowest_empty_state_shares": {"Si": 0.18, "O": 0.68, "Hf": 0.02, "Mg": 0.03, "La": 0.09}, "threshold_shift_V": -1.981, "largest_force_left_eV_per_angstrom": 0.076, "dopants": {"La": {"effective_coordination_number": 4.19, "oxygen_bond_angstrom": 2.34, "share_of_its_oxygens_on_Si": 0.56, "share_of_its_oxygens_on_Hf": 0.56}, "Mg": {"effective_coordination_number": 4.26, "oxygen_bond_angstrom": 2.049, "share_of_its_oxygens_on_Si": 0.39, "share_of_its_oxygens_on_Hf": 0.67}}, "Si_O_Si_bridges": 44, "oxygens_on_one_Si": 8, "O_O_bonds": 0}, "structure_from_the_learned_potentials": {"cell_angstrom": [10.5, 10.5, 28.0], "elements": "Si O Si Si Si O O O O Si O O Si O O O O O Si O O Si O O Si Si O Si O Si O O O O Si O O Si O Si O O O Si Si O Si Si Si O Si O O O Si O O O O O O O O Si O O O O O Si O O Hf O Hf O O O O O O Hf O O O Hf Hf O Hf O O Hf Hf Hf O O Hf O Hf O O Hf Hf Hf O Hf O O O Hf O O Hf Hf Hf O O O O O O Hf O O Hf O O O O O O O O O O Hf O O Hf Hf O O O O O Mg O Mg Mg La O La O Mg O O Mg O O O Mg", "tags": "00001001110001000001110011011001110110111000011011000011100110111100100022121212221221212222211121112112212222112212212112211122222111111211111111111111111111111", "positions_angstrom": [[8.664, 9.329, 6.064], [10.185, 8.838, 6.003], [7.684, 6.596, 5.917], [7.259, 2.282, 8.343], [8.711, 8.527, 11.013], [2.057, 10.131, 5.985], [5.978, 1.662, 7.55], [3.106, 5.426, 11.091], [5.046, 7.396, 11.642], [2.772, 2.362, 8.945], [9.453, 3.037, 5.071], [3.985, 9.291, 7.461], [4.941, 5.082, 6.09], [10.281, 0.146, 9.17], [10.035, 4.465, 7.32], [1.264, 8.725, 8.049], [8.048, 9.364, 7.584], [1.68, 3.224, 8.117], [7.469, 8.053, 8.384], [0.87, 9.268, 13.145], [3.696, 7.232, 9.361], [1.707, 8.554, 11.986], [6.226, 5.941, 5.574], [8.746, 0.332, 5.454], [5.288, 4.32, 8.965], [4.32, 6.381, 10.606], [8.416, 2.32, 7.228], [9.3, 0.876, 10.25], [4.164, 3.178, 9.187], [5.539, 1.998, 6.004], [4.389, 0.881, 5.733], [1.288, 6.954, 11.816], [9.982, 8.159, 10.037], [7.913, 1.466, 9.62], [3.386, 0.126, 6.775], [2.152, 2.061, 10.403], [0.67, 5.236, 9.721], [2.026, 5.938, 5.938], [8.904, 10.173, 11.322], [4.76, 9.053, 11.669], [6.781, 3.691, 8.926], [6.88, 1.986, 5.081], [7.811, 8.13, 5.316], [4.512, 8.522, 8.762], [0.859, 4.606, 8.234], [10.093, 2.036, 11.054], [1.112, 2.414, 11.614], [1.22, 8.806, 6.428], [1.486, 5.49, 11.1], [5.448, 5.278, 10.253], [9.922, 4.499, 5.691], [8.8, 5.603, 5.295], [1.813, 5.718, 7.539], [5.887, 7.891, 8.243], [8.738, 4.695, 14.262], [1.122, 4.096, 11.894], [5.754, 9.993, 12.434], [4.932, 5.23, 7.694], [3.539, 5.602, 5.472], [1.653, 9.321, 10.551], [1.51, 1.819, 13.017], [0.9, 5.006, 5.174], [4.644, 9.484, 10.078], [0.548, 9.213, 9.391], [7.529, 8.172, 9.993], [8.538, 7.966, 12.498], [4.967, 3.49, 5.78], [1.839, 7.519, 5.685], [8.555, 3.07, 14.429], [8.409, 1.913, 5.657], [7.998, 6.759, 7.532], [3.024, 1.074, 8.018], [6.22, 5.178, 21.404], [7.331, 3.428, 21.113], [7.272, 10.479, 18.764], [10.053, 10.426, 20.916], [4.1, 1.549, 17.512], [7.662, 1.679, 22.927], [5.657, 3.555, 16.845], [4.853, 1.676, 22.879], [10.052, 3.421, 20.911], [3.555, 10.425, 22.502], [1.898, 10.437, 17.586], [2.083, 10.425, 21.11], [7.333, 10.43, 21.114], [4.2, 7.335, 15.693], [0.968, 1.675, 21.393], [5.867, 5.059, 19.15], [0.97, 8.675, 21.395], [2.411, 8.676, 22.925], [2.41, 1.678, 22.918], [8.808, 3.426, 22.5], [0.97, 5.174, 21.394], [9.836, 3.23, 18.681], [8.356, 3.37, 17.347], [8.321, 10.391, 14.547], [6.22, 8.68, 21.402], [6.442, 1.674, 14.607], [9.861, 7.173, 18.798], [8.348, 6.031, 18.346], [4.804, 10.428, 20.919], [5.044, 7.081, 18.764], [1.885, 5.334, 17.659], [8.807, 10.428, 22.502], [7.664, 5.177, 22.929], [2.06, 2.006, 17.453], [10.105, 1.676, 22.872], [4.854, 5.177, 22.878], [2.082, 6.925, 21.111], [6.217, 1.679, 21.403], [8.909, 9.095, 18.479], [4.298, 0.288, 14.989], [3.556, 6.925, 22.503], [3.553, 3.425, 22.502], [10.43, 10.49, 18.593], [10.05, 6.924, 20.912], [4.854, 8.675, 22.875], [3.108, 6.579, 18.594], [2.411, 5.175, 22.924], [4.246, 8.483, 17.455], [6.128, 1.648, 19.325], [8.81, 6.926, 22.503], [7.664, 8.682, 22.929], [0.846, 1.829, 19.206], [4.935, 3.163, 18.713], [0.665, 6.962, 17.314], [4.802, 6.926, 20.919], [10.106, 5.174, 22.868], [4.802, 3.426, 20.92], [2.083, 3.427, 21.107], [10.106, 8.671, 22.871], [7.887, 5.618, 15.353], [0.843, 8.698, 19.284], [6.225, 8.704, 19.293], [3.007, 3.669, 18.368], [8.352, 1.425, 15.794], [0.433, 5.139, 19.234], [7.332, 6.929, 21.119], [4.701, 2.25, 15.478], [7.152, 5.039, 17.149], [2.896, 5.663, 15.823], [10.085, 1.014, 16.786], [2.737, 8.659, 15.489], [10.27, 5.098, 14.198], [7.705, 5.029, 12.98], [7.141, 6.885, 13.629], [5.631, 6.417, 16.938], [6.155, 10.063, 14.368], [3.796, 10.208, 16.795], [1.778, 4.048, 14.338], [6.987, 0.417, 16.901], [6.547, 2.999, 12.833], [3.252, 8.981, 12.434], [9.484, 9.534, 13.389], [4.625, 3.451, 13.85], [2.58, 2.317, 15.551], [2.588, 10.114, 14.137], [0.708, 3.612, 17.129], [8.832, 1.3, 19.054], [5.696, 7.924, 14.503], [2.102, 8.366, 17.695]]}, "structure_after_r2SCAN": {"cell_angstrom": [10.5, 10.5, 28.0], "elements": "Si O Si Si Si O O O O Si O O Si O O O O O Si O O Si O O Si Si O Si O Si O O O O Si O O Si O Si O O O Si Si O Si Si Si O Si O O O Si O O O O O O O O Si O O O O O Si O O Hf O Hf O O O O O O Hf O O O Hf Hf O Hf O O Hf Hf Hf O O Hf O Hf O O Hf Hf Hf O Hf O O O Hf O O Hf Hf Hf O O O O O O Hf O O Hf O O O O O O O O O O Hf O O Hf Hf O O O O O Mg O Mg Mg La O La O Mg O O Mg O O O Mg", "tags": "00001001110001000001110011011001110110111000011011000011100110111100100022121212221221212222211121112112212222112212212112211122222111111211111111111111111111111", "positions_angstrom": [[8.664, 9.329, 6.064], [10.185, 8.838, 6.003], [7.684, 6.596, 5.917], [7.259, 2.282, 8.343], [8.694, 8.528, 11.02], [2.057, 10.131, 5.985], [5.978, 1.662, 7.55], [3.07, 5.4, 11.017], [4.977, 7.384, 11.623], [2.774, 2.362, 8.944], [9.453, 3.037, 5.071], [3.985, 9.291, 7.461], [4.941, 5.082, 6.09], [10.266, 0.13, 9.142], [10.035, 4.465, 7.32], [1.264, 8.725, 8.049], [8.048, 9.364, 7.584], [1.68, 3.224, 8.117], [7.469, 8.053, 8.384], [0.801, 9.25, 13.13], [3.685, 7.221, 9.313], [1.667, 8.542, 11.996], [6.226, 5.941, 5.574], [8.746, 0.332, 5.454], [5.289, 4.321, 8.963], [4.28, 6.376, 10.572], [8.416, 2.32, 7.228], [9.294, 0.864, 10.23], [4.173, 3.17, 9.165], [5.539, 1.998, 6.004], [4.389, 0.881, 5.733], [1.275, 6.933, 11.811], [9.957, 8.145, 10.027], [7.903, 1.457, 9.601], [3.386, 0.126, 6.775], [2.173, 2.049, 10.399], [0.632, 5.233, 9.708], [2.026, 5.938, 5.938], [8.886, 10.174, 11.294], [4.708, 9.04, 11.681], [6.784, 3.702, 8.896], [6.88, 1.986, 5.081], [7.811, 8.13, 5.316], [4.512, 8.522, 8.762], [0.859, 4.606, 8.234], [10.1, 2.039, 10.983], [1.103, 2.388, 11.593], [1.22, 8.806, 6.428], [1.453, 5.472, 11.09], [5.428, 5.283, 10.242], [9.922, 4.499, 5.691], [8.8, 5.603, 5.295], [1.813, 5.718, 7.539], [5.887, 7.891, 8.243], [8.633, 4.688, 14.202], [1.114, 4.064, 11.86], [5.714, 9.975, 12.427], [4.932, 5.23, 7.694], [3.539, 5.602, 5.472], [1.627, 9.305, 10.554], [1.467, 1.755, 12.981], [0.9, 5.006, 5.174], [4.61, 9.473, 10.08], [0.529, 9.199, 9.393], [7.522, 8.166, 9.988], [8.499, 7.973, 12.501], [4.967, 3.49, 5.78], [1.839, 7.519, 5.685], [8.426, 3.075, 14.39], [8.409, 1.913, 5.657], [7.998, 6.759, 7.532], [3.024, 1.074, 8.018], [6.052, 5.178, 21.333], [7.164, 3.428, 21.043], [7.116, 10.482, 18.705], [9.885, 10.426, 20.845], [3.948, 1.556, 17.485], [7.494, 1.679, 22.857], [5.534, 3.54, 16.804], [4.686, 1.676, 22.809], [9.884, 3.421, 20.841], [3.388, 10.426, 22.432], [1.763, 10.436, 17.535], [1.916, 10.425, 21.04], [7.165, 10.43, 21.043], [4.08, 7.331, 15.652], [0.8, 1.675, 21.322], [5.721, 5.057, 19.078], [0.802, 8.676, 21.325], [2.244, 8.677, 22.854], [2.243, 1.678, 22.848], [8.64, 3.426, 22.43], [0.802, 5.174, 21.323], [9.691, 3.249, 18.614], [8.224, 3.343, 17.253], [8.21, 10.408, 14.531], [6.053, 8.68, 21.331], [6.302, 1.701, 14.559], [9.7, 7.18, 18.731], [8.23, 5.958, 18.314], [4.636, 10.428, 20.849], [4.906, 7.08, 18.706], [1.731, 5.342, 17.615], [8.639, 10.428, 22.432], [7.496, 5.177, 22.859], [1.909, 2.007, 17.407], [9.938, 1.677, 22.801], [4.686, 5.177, 22.808], [1.914, 6.926, 21.041], [6.05, 1.679, 21.332], [8.758, 9.085, 18.394], [4.2, 0.26, 14.99], [3.388, 6.925, 22.433], [3.386, 3.426, 22.432], [10.281, 10.483, 18.532], [9.883, 6.925, 20.841], [4.686, 8.675, 22.804], [2.963, 6.604, 18.496], [2.243, 5.176, 22.854], [4.153, 8.481, 17.391], [5.975, 1.648, 19.252], [8.642, 6.926, 22.433], [7.496, 8.682, 22.858], [0.682, 1.838, 19.136], [4.778, 3.17, 18.674], [0.492, 6.951, 17.237], [4.635, 6.926, 20.848], [9.938, 5.174, 22.798], [4.635, 3.426, 20.849], [1.915, 3.428, 21.036], [9.938, 8.671, 22.801], [7.803, 5.621, 15.308], [0.692, 8.688, 19.205], [6.083, 8.701, 19.222], [2.858, 3.683, 18.306], [8.224, 1.457, 15.784], [0.3, 5.14, 19.168], [7.164, 6.929, 21.048], [4.575, 2.235, 15.469], [7.015, 5.026, 17.096], [2.764, 5.66, 15.768], [9.963, 1.015, 16.718], [2.591, 8.635, 15.468], [10.166, 5.071, 14.089], [7.596, 5.044, 12.933], [7.071, 6.89, 13.646], [5.514, 6.411, 16.87], [6.069, 10.071, 14.375], [3.678, 10.212, 16.807], [1.7, 4.046, 14.34], [6.827, 0.427, 16.836], [6.37, 3.039, 12.817], [3.204, 8.976, 12.439], [9.422, 9.512, 13.454], [4.444, 3.481, 13.872], [2.455, 2.276, 15.503], [2.477, 10.128, 14.156], [0.571, 3.616, 17.053], [8.683, 1.293, 18.965], [5.573, 7.907, 14.45], [1.932, 8.361, 17.582]]}, "run_times": ["melt and quench of 2 cells with the learned potential PET-MAD, 64 runs (161 atoms): 1,964 to 5,217 s each on 4 vCPUs (AMD EPYC, Intel Xeon).", "r²SCAN relaxation, 127 runs (161 atoms): 102 to 968 s each on 16 vCPUs (AMD EPYC, Intel Xeon).", "HSE06 single point, 4 runs (161 atoms): 380 to 702 s each on 16 vCPUs (AMD EPYC, Intel Xeon)."]}